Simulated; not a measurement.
{"formula": "K4CaNp3O12", "space_group": "Im-3m", "property": "magnetic ground state among collinear orders", "method": {"name": "r²SCAN", "program": "dft", "known_error": "On compounds of Ce, Yb and the actinides in our tests, it told rightly whether a magnet has a net moment or is an antiferromagnet in 29 of 41, and gave moments to 30 of 43 that have no magnetic order."}, "notes": ["The moments are spins alone, and a site's is that within a sphere whose radius is about 0.4 of its atom's shortest bond.", "A label such as O2 counts that element's sites, in the structure's order.", "The values with spin–orbit coupling rest on a further run, with no atom moved and the spins started along c. All the others leave it out. A small change in an actinide's spin doesn't show that the coupling matters little.", "A partly filled 5f shell has several states in r²SCAN, and a calculation can end in one that is up to 0.1 eV per atom above the lowest, with another gap and another ranking of the magnetic orders.", "The moments on neptunium are the spins alone, without the orbital moment, which opposes the spin and is usually as large or larger. The real moments on neptunium, and their order, may be quite different, or they may vanish.", "r²SCAN puts the filled 5f levels of neptunium too high and the empty ones too low, so the real gap may be much wider than r²SCAN's, as it was by 1.5 to 2 eV in our tests of three dioxides.", "With spin–orbit coupling a gap in r²SCAN is usually too narrow, so it needn't be nearer the real one than the gap without."], "caution": "Some of these results are doubtful; see the notes after them.", "structure": {"cell": {"a": 8.535}, "sites": [["K", "8c", 0.25, 0.25, 0.25], ["Ca", "2a", 0, 0, 0], ["Np", "6b", 0, 0.5, 0.5], ["O", "12d", 0.25, 0, 0.5], ["O", "12e", 0.2742, 0, 0]], "relaxed_in": "r²SCAN", "starting_structure": "a calculated one from the Alexandria database"}, "values": {"magnetic_order": "antiferromagnetic", "kind_of_order_is_decided_in_this_method": true, "net_moment_μB_per_formula_unit": 0.0, "site_moments_μB": {"Np": [0.96, -0.96], "O2": [0.04, -0.04]}, "with_spin_orbit": {"sizes_of_spin_moments_μB": {"Np": 0.89}}, "without_it_on_the_same_k_points": {"sizes_of_spin_moments_μB": {"Np": 0.96}}, "list_of_orders": [{"order": "the ground state's order (spins opposed in all of the Np–Np pairs at 4.27 Å)", "energy_meV_per_magnetic_atom": -14.9}, {"order": "spins opposed in 2/3 of the Np–Np pairs at 4.27 Å", "energy_meV_per_magnetic_atom": -10.0}, {"order": "spins opposed in 1/3 of the Np–Np pairs at 4.27 Å", "energy_meV_per_magnetic_atom": -4.9}, {"order": "parallel spins", "energy_meV_per_magnetic_atom": 0}]}, "ground_state": {"method": "r²SCAN", "program": "dft", "energy_above_hull_meV_per_atom": 0}, "notes_on_the_results": {"notes": ["By their coarse meshes of k-points, the list's energies can be several meV off.", "Spins are opposed in all of the Np–Np pairs at 4.27 Å and in none at 6.03 Å. The spins form alternating (111) layers, 2.5 Å apart. The pairs that O bridges at over 140° are Np–O–Np at 4.27 Å (180°), all opposed.", "This is the lowest state found from five collinear starts. The list's distances and energies, per Np, are from rougher runs with fewer k-points, on the structure relaxed from parallel spins. With the full k-points, and relaxed only where that promised a gain, this state lies 15.0 meV per Np below parallel spins. Relaxing this order promised next to no gain, so its structure is the one to which the parallel start relaxed. The list leaves out the state without moments, which lies at +646.", "The ground state's band edges weren't searched for again with spin–orbit coupling, so its gap with that may be too wide."]}}